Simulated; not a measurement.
{"formula": "Zr2WB6", "space_group": "P6/mmm", "property": "orbital make-up of the electronic states", "method": {"name": "r²SCAN, with Löwdin's projections of the states", "program": "our DFT code", "known_error": "In our tests on 61 crystals, our DFT code and VASP agreed within 0.05 eV on a centre and 1 point on a share nine times in ten, but another choice of orbitals often changes a share by 10 to 60% of itself, and typically moves a centre by 0.1 eV, or by 0.3 for an early metal's d and 0.7 for a metal's p."}, "notes": ["Our DFT code projects the states on free atoms' orbitals, made orthogonal by Löwdin's method, and our own script averages over energy, so counts and shares are approximate.", "A shell's centre is the mean energy of the middle 80% of its filled states, over all its element's atoms, and its marks are the means around their 10% and 90% points. Its count includes its share of the bonds, so a formally empty shell has one too.", "Energies are from the Fermi level, and states are counted down to −17 eV. A shell may have gaps between its marks, so its centre is a mean and needn't be a level. Weight in a distant band can pull a mark far out, and the centre too.", "Densities of states are of both spins, and are converged to about 5%, except beside narrow peaks and in dips. Those at the Fermi level are averaged over about 0.1 eV, so beside a steep edge they take in its tail.", "The rest of the states lies in shells that aren't named, such as most elements' outer s, or in no orbital, as between the atoms. Most metals' empty p shells aren't projected on, so their neighbours' counts and shares take in part of that weight.", "These states are calculated without spin–orbit coupling, which would split W 5d.", "The remaining notes are on the crystal's structure and ground state.", "The magnetic orders were compared without spin–orbit coupling, which is strong on W, and can change which is lowest.", "r²SCAN can give a metal moments that are too large, or that the real one lacks, and can choose the wrong order."], "caution": "The crystal's structure or ground state is in some doubt; see the notes after the results.", "values": {"filled_shells": {"Zr 4d": {"electrons_per_atom": 3.0, "centre_eV": -4.37, "lower_mark_eV": -9.9, "upper_mark_eV": -1.0}, "W 5d": {"electrons_per_atom": 4.8, "centre_eV": -3.95, "lower_mark_eV": -8.8, "upper_mark_eV": -0.5}, "B 2p": {"electrons_per_atom": 2.5, "centre_eV": -5.74, "lower_mark_eV": -10.3, "upper_mark_eV": -2.9}}, "states_at_the_fermi_level_per_eV_per_atom": 0.26, "mean_states_per_eV_per_atom_in_ranges_from_the_fermi_level": {"−1.5 to 0 eV": 0.17, "−0.3 to 0 eV": 0.27, "0 to 0.3 eV": 0.29, "0 to 1.5 eV": 0.32}, "shares_at_the_fermi_level_percent": {"W 5d": 38, "Zr 4d": 35, "B 2p": 23, "the rest": 3}, "states_at_the_fermi_level_per_eV_per_atom_of_its_element": {"Zr 4d": 0.42, "W 5d": 0.9, "B 2p": 0.091}}, "structure": {"cell": {"a": 5.379, "c": 3.487}, "sites": [["Zr", "2c", "1/3", "2/3", 0], ["W", "1a", 0, 0, 0], ["B", "6k", 0.3278, 0, 0.5]], "relaxed_in": "r²SCAN", "starting_structure": "a calculated one from the Alexandria database"}, "ground_state": {"method": "r²SCAN", "program": "our DFT code", "energy_above_hull_meV_per_atom": 99, "magnetic_order": "ferromagnetic", "kind_of_order_is_decided_in_this_method": false}, "notes_on_the_results": {"notes": ["Within 1.5 eV of the Fermi level the density of states, per eV and atom and averaged over about 0.1 eV, is highest (0.42) at the upper end of that range. Within 1.5 eV of the Fermi level it is lowest (0.058) at −1.30 eV.", "The remaining notes are on the crystal's structure and ground state.", "The magnetic order is undecided, since the lowest states are too close to rank with confidence."]}, "run_times": {"this_property": ["Our DFT code, r²SCAN single point with density of states (9 atoms, 640 k-points, 3,724-point k-mesh for the density of states, spin-polarised): 21 s on 16 vCPUs (Intel Xeon)."]}}